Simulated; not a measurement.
{"formula": "C8H14N4NiO8", "space_group": "C2/c", "property": "magnetic ground state among collinear orders", "method": {"name": "r²SCAN+rVV10", "program": "dft", "known_error": "On insulators without a U in our tests, it told rightly whether a magnet has a net moment or is an antiferromagnet in 124 of 135, missed measured ordered moments by 0.4 μB on average, and gave an order to 9 of 22 that really have none. Its competing phases and elements may have used any of our builds. Put on one zero, their energies agreed within 0.13 meV per atom in nine of ten, but about one magnetic run in fifty ended in another state."}, "notes": ["The moments are spins alone, and a site's is that within a sphere whose radius is about 0.4 of its atom's shortest bond.", "A label such as N1 counts that element's sites, in the structure's order.", "Without a U, the gap in r²SCAN+rVV10 of a compound with moments on an open d shell can be several times too narrow."], "caution": "Some of these results are doubtful; see the notes after them.", "structure": {"cell": {"a": 13.268, "b": 6.986, "c": 12.797, "beta": 109.07}, "sites": [["Ni", "4e", 0, 0.036, 0.25], ["C", "8f", 0.1473, 0.0265, 0.9759], ["C", "8f", 0.1607, 0.44, 0.5402], ["C", "8f", 0.1641, 0.4928, 0.939], ["C", "8f", 0.2462, 0.0894, 0.37], ["O", "8f", 0.0482, 0.2378, 0.1593], ["O", "8f", 0.0535, 0.1757, 0.6687], ["O", "8f", 0.0859, 0.4685, 0.8518], ["O", "8f", 0.2466, 0.1689, 0.2803], ["N", "8f", 0.1482, 0.0336, 0.3792], ["N", "8f", 0.2343, 0.0465, 0.0647], ["H", "8f", 0.0076, 0.2883, 0.6645], ["H", "8f", 0.0089, 0.3579, 0.1592], ["H", "8f", 0.0723, 0.0652, 0.9867], ["H", "8f", 0.0843, 0.4, 0.5463], ["H", "8f", 0.1233, 0.2565, 0.2043], ["H", "8f", 0.1271, 0.2243, 0.6999], ["H", "8f", 0.2283, 0.0861, 0.1398]], "relaxed_in": "r²SCAN+rVV10", "starting_structure": "a measured one from the Crystallography Open Database"}, "values": {"magnetic_order": "ferromagnetic", "kind_of_order_is_decided_in_this_method": false, "net_moment_μB_per_formula_unit": 2.0, "magnetisation_T": 0.083, "site_moments_μB": {"Ni": 1.67, "N1": 0.03}, "list_of_orders": [{"order": "spins opposed in none of the Ni–Ni pairs at 6.42 Å, none at 6.99 Å and all at 7.50 Å", "energy_meV_per_magnetic_atom": -0.1}, {"order": "spins opposed in all of the Ni–Ni pairs at 6.42 Å, none at 6.99 Å and none at 7.50 Å", "energy_meV_per_magnetic_atom": -0.1}, {"order": "spins opposed in half of the Ni–Ni pairs at 6.42 Å, none at 6.99 Å and all at 7.50 Å", "energy_meV_per_magnetic_atom": -0.1}, {"order": "spins opposed in all of the Ni–Ni pairs at 6.42 Å, all at 6.99 Å and half at 7.50 Å", "energy_meV_per_magnetic_atom": 0.0}, {"order": "parallel spins", "energy_meV_per_magnetic_atom": 0}]}, "ground_state": {"method": "r²SCAN+rVV10", "program": "dft", "energy_above_hull_meV_per_atom": 106}, "notes_on_the_results": {"notes": ["By their coarse meshes of k-points, the list's energies can be several meV off.", "The lowest orders that were compared lie within 1 meV per magnetic atom of each other, so in this method the crystal would order only below about 10 K, if at all, unless other pairs of spins couple more strongly.", "Its volume ends 6% smaller than in the measured structure from which it began. The calculation leaves out thermal and zero-point expansion.", "The magnetic order is undecided, since the lowest states are too close to rank with confidence. One of them has opposed spins and no net moment, and the values are for another.", "No state is clearly lower than this one, of those found from ten collinear starts. The list's distances and energies, per Ni, are from rougher runs with fewer k-points, on the structure relaxed from parallel spins. With the two compared states relaxed and with the full k-points, the lowest of them lies 0.1 meV per Ni below this state, which is too little to count. The gap depends on the order: in r²SCAN+rVV10 and on the same k-points, another state, with opposed spins and no net moment, has a gap that is 0.08 eV wider. The list leaves out further states, from 0.0 up."]}}